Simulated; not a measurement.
{"formula": "GeTe", "space_group": "R3m", "property": "band gap's change with temperature", "method": {"name": "the non-adiabatic theory of Allen, Heine and Cardona, with r²SCAN's electrons and harmonic phonons from displaced atoms in a supercell, and a learned potential's thermal expansion", "program": "VASP 6.6.1, with our DFT code for the Born charges, the electronic permittivity and the expansion's effect on the gap; UPET 0.3.1 for the learned potentials; phonopy 4.13.0 to test the phonons; and our own scripts for the force constants, the longest polar waves, Fröhlich's estimate and the expansion", "known_error": "In our tests on tetrahedral group IV, III–V and II–VI semiconductors, 12 slopes near 300 K were typically 12% off measurement, mostly too gentle, and 15 zero-point shifts 40% off (most against the values in Miglio et al., arXiv:2011.12765), mostly too large in size, but other crystals may err far more: in LiH the method missed nearly all of the gap's measured fall from 0 to 300 K."}, "notes": ["The thermal expansion is by the quasi-harmonic approximation to first order, in the learned potential PET-OMAD, on a structure that the potential relaxed and DFT didn't. Its strains are put on the cell that is given, and DFT gives their effect on the gap.", "Such potentials' expansions are typically 10 to 20% off measurement, and sometimes far more, and they often err on which axis expands more.", "The phonons were calculated in one supercell, of 54 atoms and with one wave vector for its electrons, and interpolated to a mesh of 28×28×28, with a correction for longer polar waves.", "With Te, spin–orbit coupling can change an edge and its shift.", "Each shift, and each change of the cell, is from the static crystal, whose atoms are at rest. A band edge's shift is positive upward in energy. The edges' wave vectors are the ground state's, and a real or warm crystal may order its valleys otherwise. Excitons, spin–orbit coupling and the phonons' anharmonicity are left out.", "The vibrations are calculated without rVV10, in the cell that was relaxed with it.", "Fröhlich's binding, αħω, is what the field of the polar phonons alone would give a carrier at its band edge, and is only for comparison. Its mass is the square of the mean of √m over directions and over the edge's bands, a polar phonon's energy from the edge.", "A band edge's k is in the reciprocal vectors of the cell that is given.", "The remaining notes are on the crystal's structure and ground state.", "A real form can lie above another if it is made at high pressure or temperature. DFT can also misrank two forms, as r²SCAN puts rutile above anatase, and hcp Co above bcc.", "Without spin–orbit coupling, a narrow gap in r²SCAN+rVV10 of a compound of Sb, Te, Hg or Tl can be too wide as well as too narrow."], "caution": "Some of these results are doubtful; see the notes after them.", "values": {"slope_at_300_K_meV_per_K": null, "zero_point_shift_meV": null, "shift_at_300_K_meV": null}, "structure": {"cell": {"a": 4.172, "c": 10.811}, "sites": [["Ge", "3a", 0, 0, 0], ["Te", "3a", 0, 0, 0.4677]], "relaxed_in": "r²SCAN+rVV10", "starting_structure": "a calculated one from the Materials Project"}, "measured": ["The measured band gap is 0.6 eV, at an unstated temperature, taken here to be of the form with space group R3m (quoted by Nakamura et al., Scientific Reports, 2020).", "A measured gap includes the effects of vibrations and of spin–orbit coupling, which usually narrow it, and an optical one is lower again by the exciton's binding. Where the gap is indirect, a value that isn't said to be direct or indirect may be the lowest direct gap."], "ground_state": {"method": "r²SCAN+rVV10", "program": "our DFT code", "energy_above_hull_meV_per_atom": 24, "band_gap_eV": 0.51, "band_gap_with_spin_orbit_eV": 0.43, "magnetic_order": "none"}, "notes_on_the_results": {"notes": ["No value is given.", "In r²SCAN a phonon branch is imaginary or nearly so between the wave vectors that were calculated.", "Either the crystal is close to a distortion or the interpolation fails, and harmonic averages can't be trusted.", "The run's numbers follow all the same, and may be far off.", "At a fixed lattice, zero-point motion moves the valence edge (at a point near k = (0.17, 0, 0.76)) by −3 meV and the conduction edge (at the zone-boundary point k = (0.5, 0, 0.5)) by −9, and so the gap by −6.", "At 300 K these are −38, −28 and +11 meV.", "For comparison, the long-range field of polar phonons alone would bind a hole by 3 meV (α = 0.17, with ⟨√m⟩² = 0.2 electron masses), and an electron by 3 meV (α = 0.18, with ⟨√m⟩² = 0.22 electron masses).", "That is Fröhlich's αħω, with ε∞ = 37.4, ε₀ = 83.7 and a mean polar phonon of 19 meV.", "The phonons' mean energy is 13 meV.", "The atoms' root mean square displacements along one axis at 0 and 300 K are, in pm: Ge 5.0 and 14.1; Te 4.2 and 12.5.", "The expansion changes the volume by +0.19% at 0 K and +0.90% at 300 K, by which temperature it has changed a by +0.72% and c by −0.54%.", "That would move the gap by +16 meV at 0 K and +60 meV at 300 K, with a slope of +0.178 meV/K.", "A second learned potential, PET-MAD, gives its own expansion, likewise of a structure that it relaxed, which moves the gap by +16 meV at 0 K and +57 meV at 300 K, with a slope of +0.153 meV/K.", "In all, the gap lies +9 meV from the static crystal's at 0 K, and +71 meV at 300 K.", "Near 300 K it changes by +0.233 meV/K: +0.055 by vibrations and +0.178 by expansion.", "With the static gap of 0.51 eV in r²SCAN+rVV10, that leaves 0.58 eV at 300 K.", "None of these shifts is settled.", "Halving that mesh moves the shifts at 0 and 300 K by 4 and 9 meV, and the slope by 0.01 meV/K.", "The valence edge's shift was taken 0.04 Å⁻¹ from it, at the nearest point that the sums' meshes hold, which makes it less sure.", "Some phonons come out imaginary or next to zero from the interpolation, and the imaginary ones are left out.", "In VASP's runs for the vibrations, the gap between the wave vectors of the ground state's edges is 0.53 eV before any shift.", "The remaining notes are on the crystal's structure and ground state.", "The crystal lies 24 meV per atom above another structure of this formula, one from Alexandria in space group R-3m, whose strongest bonds, judged by their lengths, form layers."]}, "run_times": {"this_property": ["Our DFT code, r²SCAN single point (2 atoms, 9×9×9 k-mesh): 4 s on 4 vCPUs (AMD EPYC).", "Our DFT code, r²SCAN DFPT permittivity and Born charges with their ground state (2 atoms, 9×9×9 k-mesh, 12×12×12 k-mesh for the field's response in a reduced basis): 2.2 min on 4 vCPUs (AMD EPYC).", "The learned potential PET-OMAD, relaxation, and quasi-harmonic phonons in supercells (2-atom unit cell): 41 s on 4 vCPUs (AMD EPYC).", "Our DFT code, r²SCAN+rVV10 single point, 7 runs (2 atoms, 9×9×9 k-mesh): 4 to 6 s each on 4 vCPUs (AMD EPYC), summing to 32 s.", "Our DFT code, r²SCAN+rVV10 single point with band energies, 11 runs (2 atoms, 432 k-points): from 5 s to 13 s (both of those: bands at 63 k-points) on 4 vCPUs, summing to 63 s.", "The learned potential PET-MAD, relaxation, and quasi-harmonic phonons in supercells (2-atom unit cell): 54 s on 4 vCPUs (AMD EPYC)."]}}